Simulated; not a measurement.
{"property": "migration barrier of a dopant or an impurity", "host": "MgO", "host_structure": "rock-salt", "guest": "As", "defect": "interstitial As", "charge": 3, "unpaired_electrons": 0, "choice_of_charge": "A rough first look in r²SCAN tried the charges +5, +3, +1 and −1. This one was taken as the lowest of those over part of the gap. It needn't be the stable one at a given Fermi level.", "definition": "The highest point of the lowest path that was found on which the guest can travel without end in at least one direction, counted from the defect's lowest form (a form is a relaxed local minimum), at a fixed charge and spin. As for diffusion in equilibrium, the path needn't pass through that form, though a guest that starts there has to get out of it first. The guest may take a host atom's site while that atom stays beside it (within 3.3 Å for the lowest form, unless the path has a lower one, and about 4.7 Å on the way, or 0.3 Å more in the larger cell). It leaves out the energy to form the defect, and any trapping at others.", "method": "Plane-wave PAW DFT in our DFT code, on the host's r²SCAN lattice, with the supercell fixed and all atoms free. Forms were relaxed from many starts and joined by climbing-image elastic bands, in r²SCAN at 420 eV, in 128 sites with one mean-value k-point. The search then went on from its low forms and hops in 250 sites with the Γ point. In all it took 65 relaxations and 32 bands in r²SCAN. r²SCAN's barrier is from single points on the deciding structures, at 520 eV with one mean-value k-point. HSE06's adds to each of those the change from r²SCAN to HSE06 in the 128-site cell, where both relaxed the forms and the bands. HSE06 had no search of its own. The barrier has no spin polarisation. Single points at 420 eV, with the searches' k-points, then tested the lowest form and the highest saddle against r²SCAN's triplet and, if that lay under 2.5 eV above, against a start with opposite spins. Warnings about magnetism can come from those. A charged cell has a uniform background, and no correction, which would nearly cancel in a barrier. There is no zero-point, thermal, spin–orbit or added dispersion term.", "known_errors": "Against measured barriers of interstitials, r²SCAN missed 13 in covalent semiconductors, mostly silicon, by 0.11 eV on average (at worst 0.75 too low); 5 of H, Li and He in TiO₂, SnO₂ and In₂O₃ by 0.42 eV on average (at worst 1.15 too low); and 10 loosely measured ones, most in nitrides, by 0.43 eV on average (at worst 1.15 too low). HSE06 did about as well. None was of a halogen or in HfO₂, ZrO₂ or Al₂O₃, and a measured barrier can include trapping or be along a harder direction. The search can miss a lower form or path. A second one, with other random starts and twice the effort, moved 3 of 97 barriers by over 0.1 eV. VASP, on the same structures, came within 0.02 eV of 18 r²SCAN barriers of closed-shell defects in hosts with a gap, on average, and 0.11 at worst.", "migration_barrier_eV": {"r2SCAN": 1.9, "HSE06": 1.9}, "r2SCAN_barrier_is_for_travel": "in all three dimensions", "directions": {"about": "These are r²SCAN's as relaxed, and those by extent count from form A. Directions and planes are in the conventional cell, and stand for their equivalents, which together may span more dimensions than one path does. All but the lowest had a lighter search, and so are upper bounds.", "r2SCAN_barriers_by_extent_of_travel_eV": {"in all three dimensions": 1.89}}, "path": {"about": "Structures and energies here are r²SCAN's as relaxed, before the final single points, and energies count from form A. A letter stands for all of a form's copies by symmetry, and a hop may be taken either way. Up to five of the lowest forms are listed, with those on the path. Other atoms than those named may lie well off their sites.", "forms": {"A": {"r2SCAN_energy_eV": 0.0, "is": "As 0.7 Å from a site of Mg, with a displaced Mg atom 2.2 Å from it. Nearest to the guest are 3 O at 1.78 Å."}}, "hops": [{"hop": 1, "between": ["A", "A"], "largest_moves": "As by 1.9 Å, Mg by 1.4 Å and Mg by 1.4 Å", "r2SCAN_energies_along_it_eV": [0.0, 0.71, 1.38, 1.89, 1.51, 1.05, 0.52, 0.0], "is_the_highest": true}, {"hop": 2, "between": ["A", "A"], "largest_moves": "Mg by 1.8 Å and As by 0.8 Å", "r2SCAN_energies_along_it_eV": [0.0, 0.68, 1.24, 1.04, 0.28, 0.0]}], "a_sequence_of_hops_that_repeats": [1, 2], "at_the_highest_saddle": "Nearest to the guest are 4 O at 1.84 to 1.89 Å."}, "r2SCAN_as_relaxed_by_sites_in_the_supercell_eV": {"128": 1.94, "250": 1.89, "128, for the larger cell's form and saddle": 1.95}, "structures": {"about": "The cells are the host's r²SCAN ones. The atoms are those within 4.5 Å of the guest, in Å from it, as r²SCAN relaxed them. The saddle needn't lie beside the lowest form.", "space_group": "Fm-3m (225)", "conventional_cell_ang": [[4.204, 0.0, 0.0], [0.0, 4.204, 0.0], [0.0, 0.0, 4.204]], "supercell_ang": [[0.0, 10.511, 10.511], [10.511, 0.0, 10.511], [10.511, 10.511, 0.0]], "lowest_form": ["As 0.00 0.00 0.00", "O 0.24 0.24 -1.75", "O 0.24 -1.75 0.24", "O -1.75 0.24 0.23", "Mg 1.29 1.29 1.29", "Mg -1.90 -1.90 0.37", "Mg -1.90 0.37 -1.90", "Mg 0.37 -1.90 -1.90", "O 2.66 0.38 0.38", "O 0.38 2.66 0.38", "O 0.38 0.38 2.66", "O -1.75 -1.75 -1.75", "Mg -1.73 2.59 0.37", "Mg -1.73 0.37 2.59", "Mg 0.37 -1.73 2.59", "Mg 2.59 -1.74 0.37", "Mg 2.59 0.37 -1.74", "Mg 0.37 2.59 -1.74", "O -1.70 -1.70 2.44", "O -1.70 2.44 -1.71", "O 2.44 -1.71 -1.71", "Mg 2.73 2.73 0.21", "Mg 2.73 0.21 2.73", "Mg 0.21 2.73 2.73", "O -1.73 2.47 2.47", "O 2.47 -1.73 2.47", "O 2.47 2.47 -1.73", "Mg -3.92 0.37 0.37", "Mg 0.37 -3.92 0.37", "Mg 0.37 0.37 -3.92", "O 2.41 2.41 2.41", "O -3.86 -1.73 0.37", "O -3.86 0.37 -1.73", "O -1.73 -3.86 0.37", "O -1.73 0.37 -3.86", "O 0.37 -3.86 -1.73", "O 0.37 -1.73 -3.86"], "highest_saddle": ["As 0.00 0.00 0.00", "O -0.93 -0.93 -1.29", "O 0.93 0.93 -1.29", "O -1.32 1.32 0.27", "O 1.32 -1.32 0.28", "Mg 1.53 1.53 0.79", "Mg -1.53 -1.53 0.79", "Mg -1.29 1.29 -1.78", "Mg 1.29 -1.29 -1.77", "O 1.07 1.07 2.59", "O -1.07 -1.07 2.59", "Mg -1.08 1.08 2.62", "Mg 1.08 -1.08 2.62", "O 1.06 3.30 0.49", "O -3.30 -1.06 0.49", "O 3.30 1.05 0.49", "O -1.05 -3.30 0.49", "Mg -1.10 3.29 0.48", "Mg -3.29 1.10 0.48", "Mg 3.29 -1.11 0.48", "Mg 1.11 -3.29 0.48", "O -1.06 3.24 -1.66", "O -3.24 1.06 -1.66", "O 3.24 -1.06 -1.66", "O 1.06 -3.24 -1.66", "Mg 1.04 3.28 -1.60", "Mg -3.28 -1.04 -1.60", "Mg 3.28 1.04 -1.60", "Mg -1.04 -3.28 -1.60", "O -1.04 1.04 -3.70", "O 1.04 -1.04 -3.70", "Mg 1.05 1.05 -3.81", "Mg -1.05 -1.05 -3.81", "O -1.05 3.16 2.57", "O -3.16 1.05 2.57", "O 3.16 -1.05 2.57", "O 1.05 -3.16 2.57", "Mg 1.03 3.27 2.67", "Mg -3.27 -1.03 2.67", "Mg 3.27 1.02 2.67", "Mg -1.02 -3.27 2.67"]}, "warnings_in_any_run_including_those_set_aside": {"cutoff_below_recommended": "The cutoff of 420 eV is below the recommended 500 eV.", "lost_moment": "An atom or the cell lost its initial magnetic moment."}, "run_times": ["a first look at one charge, with several r²SCAN relaxations side by side, in our DFT code (129 atoms): 195 s on 16 vCPUs (AMD EPYC).", "a stretch of the search, which is many r²SCAN relaxations and elastic bands, in our DFT code, 2 runs (129 to 251 atoms): 1,043 to 4,908 s each on 16 vCPUs (AMD EPYC).", "r²SCAN single point, in our DFT code, 2 runs (129 atoms): 27 to 47 s each on 16 vCPUs (AMD EPYC).", "r²SCAN single point, at the higher cutoff and on the finer mesh, in our DFT code, 2 runs (251 atoms): 61 to 69 s each on 16 vCPUs (AMD EPYC).", "relaxations in r²SCAN and then in HSE06, in our DFT code (129 atoms): 121 s on 16 vCPUs (AMD EPYC).", "elastic bands in r²SCAN and then in HSE06, with their ends' relaxations, in our DFT code (129 atoms): 560 s on 16 vCPUs (AMD EPYC).", "HSE06 single point, in our DFT code (129 atoms): 90 s on 16 vCPUs (AMD EPYC).", "r²SCAN single points that test a closed shell against spin-polarised states, in our DFT code (251 atoms): 284 s on 16 vCPUs (AMD EPYC).", "r²SCAN and HSE06 single points that test a closed shell against spin-polarised states, in our DFT code, 2 runs (129 atoms): 200 to 370 s each on 16 vCPUs (AMD EPYC)."]}